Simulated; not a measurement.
{"formula": "Cu2HfS3", "space_group": "P2_1/m", "property": "relaxed structure and formation energy", "method": {"name": "r²SCAN", "program": "dft", "known_error": "On compounds other than oxides and halides in our tests, it missed measured formation enthalpies by 0.06 eV per atom and volumes by 1.6% on average. Its competing phases and elements may have used one too. Put on one zero, their energies agreed within 0.13 meV per atom in nine of ten, but about one magnetic run in fifty ended in another state."}, "notes": ["A learned potential took the relaxation's first steps, and DFT finished it. No distortion of lower symmetry was looked for, except any that an order of spins or orbitals brings, so the crystal may be unstable against one.", "The values with spin–orbit coupling rest on a further run, with no atom moved. All the others leave it out.", "The hull is built from a list of measured and predicted phases of these elements, in the same method. Most of those were relaxed by a learned potential and then loosely by DFT, which in a few left the potential's cell as it was.", "In our tests the cohesive energies of 22 transition metals missed by 0.4 eV per atom on average, and a compound carries its elements' errors in proportion.", "A label such as Cu1 counts that element's sites, in the structure's order.", "The formation energy is relative to fcc Cu, hcp Hf and orthorhombic S₈.", "r²SCAN puts Cu's and Ag's filled d levels too high, so such a compound's gap is typically 0.6 to 1.1 eV too narrow, and can close."], "structure": {"cell": {"a": 6.153, "b": 3.68, "c": 10.117, "beta": 94.22}, "sites": [["Cu", "2e", 0.0537, 0.25, 0.413], ["Cu", "2e", 0.6433, 0.25, 0.2571], ["Hf", "2e", 0.9876, 0.25, 0.8285], ["S", "2e", 0.2062, 0.25, 0.627], ["S", "2e", 0.2773, 0.25, 0.2483], ["S", "2e", 0.7803, 0.25, 0.0539]], "relaxed_in": "r²SCAN", "before_relaxation": {"source": "a guess, made by putting other elements into another crystal's structure, and relaxing or resizing it with learned potentials", "space_group": "P2_1/m", "cell": {"a": 6.095, "b": 3.699, "c": 10.139, "beta": 93.5}, "sites": [["Cu", "2e", 0.0544, 0.25, 0.4121], ["Cu", "2e", 0.653, 0.25, 0.261], ["Hf", "2e", 0.9807, 0.25, 0.8284], ["S", "2e", 0.2032, 0.25, 0.6265], ["S", "2e", 0.283, 0.25, 0.2467], ["S", "2e", 0.786, 0.25, 0.0557]]}}, "values": {"formation_energy_eV_per_atom": -1.026, "energy_above_hull_meV_per_atom": 0, "cohesive_energy_eV_per_atom": 4.86, "band_gap_eV": 0.71, "gap_is_direct": false, "least_direct_gap_eV": 0.81, "density_g_per_cm3": 5.84, "volume_Å3_per_atom": 19.04, "magnetic_order": "none", "formation_energy_with_spin_orbit_eV_per_atom": -1.023, "band_gap_with_spin_orbit_eV": 0.71, "least_direct_gap_with_spin_orbit_eV": 0.81, "dimensions_of_bonding": 3, "is_polar": false, "nearest_neighbours_Å": {"Cu–S": 2.24, "Hf–S": 2.52}, "neighbours": {"Cu1": "4 S (1 at 2.24, 1 at 2.30 and 2 at 2.45 Å), 3 Cu (2 at 2.66 and 1 at 2.88 Å) and 2 Hf at 3.05 Å [CuS₄ tetrahedron, angles 97 to 118°]", "Cu2": "4 S (1 at 2.25, 1 at 2.28 and 2 at 2.34 Å), 1 Cu at 2.88 Å and 2 Hf at 3.10 Å [CuS₄ tetrahedron, angles 104 to 114°]", "Hf": "6 S at 2.52 to 2.69 Å, 4 Cu (2 at 3.05 and 2 at 3.10 Å) and 2 Hf at 3.68 Å [HfS₆ octahedron, angles 84 to 97°]", "S1": "5 Cu (1 at 2.30, 2 at 2.34 and 2 at 2.45 Å) and 1 Hf at 2.52 Å", "S2": "2 Cu at 2.24 and 2.25 Å (130° apart) and 2 Hf at 2.54 Å", "S3": "1 Cu at 2.28 Å and 3 Hf (2 at 2.57 and 1 at 2.69 Å)"}, "lowest_mixture_of_other_formulas": [{"formula": "Cu4Hf7S16", "space_group": "R3m", "share_of_atoms": 0.643, "formation_energy_eV_per_atom": -1.464, "structure_is_by_analogy": true}, {"formula": "Cu3S2", "space_group": "P-42_1m", "share_of_atoms": 0.298, "formation_energy_eV_per_atom": -0.267, "structure_is_by_analogy": true}, {"formula": "Cu", "share_of_atoms": 0.059}], "energy_above_that_mixture_meV_per_atom": -5}, "notes_on_the_results": {"notes": ["Through its 4 S, Cu1 shares edges with 3 Cu and 2 Hf, and corners with 7 Cu (Cu–S–Cu 97 to 155°) and 1 Hf. Through its 4 S, Cu2 shares edges with 1 Cu and 2 Hf, and corners with 7 Cu (Cu–S–Cu 104 to 155°) and 3 Hf. Through its 6 S, Hf shares edges with 4 Cu and 4 Hf, and corners with 4 Cu.", "Another structure of this formula, one built by analogy with a form of Cu₂HfTe₃, in space group C2/m, lies 8 meV per atom above the crystal.", "The relaxed crystal is itself among the listed phases, one built by analogy with a form of Tl₂ZrS₃.", "No moments survive from a start with parallel spins.", "The band gap is indirect, from Γ to the zone-boundary point k = (0.5, 0, −0.5). The least direct gap lies at Γ. Here k is in the reciprocal axes of the conventional cell."]}, "run_times": {"relaxation_and_ground_state": ["The learned potential PET-MAD, first guess at the structure, which DFT may not use (12 atoms): 10 s on 4 vCPUs (AMD EPYC).", "r²SCAN single point, 4 runs (12 atoms): from 11 s (60 k-points) to 27 s (192 k-points) on 4 vCPUs (AMD EPYC), summing to 77 s.", "r²SCAN relaxation (12 atoms, 80 k-points, 6 steps): 12 s on 16 vCPUs (AMD EPYC).", "r²SCAN single point with band energies (12 atoms, 100 k-points, bands at 144 k-points): 23 s on 16 vCPUs (AMD EPYC).", "r²SCAN single point with band energies (12 atoms, 100 k-points, bands at 20 k-points): 15 s on 4 vCPUs (AMD EPYC).", "r²SCAN+SOC single point with band energies (12 atoms, 60 k-points, bands at 11 k-points): 16 s on 16 vCPUs (AMD EPYC).", "Together these used 20 vCPU-minutes."]}}